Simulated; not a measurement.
{"fragment": "W(CH2)(CH3)5", "formula": "WC6H17", "face": "tetragonal WSi₂(112)", "about": "Part of a network of reactions for the thermal atomic layer deposition of WSi2 on itself. The slab was cut from the crystal at rev-vdW-DF2's lattice (a = 3.226, c = 7.858 Å), and is 8.4 Å thick, with its lowest 57% of atoms held and Si outermost. In rev-vdW-DF2 it had the lowest surface energy of 19 endings of 9 low-index faces that aren't polar, each in its smallest cell, at chemical potentials midway between those of the film's equilibria with its two neighbouring solids. In rev-vdW-DF2's tests of this slab with Cl, CO and an adatom, a finer k-mesh than the energies' moved an energy of adsorption by up to 0.005 eV (0.3%), a wider cell (where the site was the same) by 0.04 eV (2.4%), and more held layers by 0.09 eV (5.5%), where the percentages are of those energies' mean size. Its outer atoms shift off their symmetric places, in patterns that lie within 0.02 eV a cell of one another. The film is taken to be this form of the crystal, though it may grow in another, or be amorphous.", "method": "Plane-wave PAW DFT. rev-vdW-DF2 made the structures and vibrations, from starts that learned potentials proposed, and r²SCAN+rVV10, optB88-vdW and RPBE are single points on those structures. optB88-vdW is close kin to rev-vdW-DF2, so their agreement shows little, and RPBE has no dispersion, so it binds large fragments too weakly. A star marks what is adsorbed. Each fragment is alone in its cell on a clean face, where a film that grows is crowded and rough. Energies are electronic, with no zero-point energy unless they say so. The slab is W24Si60, with its lowest 48 atoms held, in a cell of 1.24 nm² by 27.5 Å, with a dipole correction. Its k-mesh is 2×2 shifted for structures and 3×3 for energies, which are extrapolated from a Gaussian smearing of 0.2 eV. Each energy had a search for lower electronic states. rev-vdW-DF2's also tested for a magnet, and the other methods have spin only where it found one. Free molecules and solids were relaxed in rev-vdW-DF2 too, in cells and meshes of their own, and each method has one cutoff for them and the slab. Atoms count as bonded within 1.22 times the sum of their covalent radii plus 0.1 Å, and hollows of different stacking aren't told apart. Wavenumbers are with the slab held still, so by the reduced mass the stretch of a bond to one of its atoms is too low, by up to about half where that atom is much the lighter.", "search": "The learned potential PET-MAD relaxed 112 starts, which were made by docking it at random sites. It then tried 96 changes to the lowest. Another learned potential relaxed 144 more starts. DFT relaxed 3 of the proposed structures.", "known_errors": ["Against 9 binding energies of H, O and small molecules on Ru, Rh and Ir, derived from measurements, the mean absolute error was 0.33 eV (29% of the mean size) in rev-vdW-DF2, 0.49 (43%) in r²SCAN+rVV10, 0.33 (29%) in optB88-vdW and 0.29 (25%) in RPBE. In rev-vdW-DF2, all of them were too strong. RPBE's error is mostly that of NH₃ and two alkanes, which it binds too weakly or not at all. In rev-vdW-DF2, 7 differences between them of over 0.2 eV (0.61 on average) were 25% off, and 100% had the right sign. So rev-vdW-DF2 missed our pass mark (0.2 eV and 25%, with differences under 50% off and 85% right in sign). Trends between faces are barely tested. No measured case had a halogen, a precursor or a large ligand, or was on Mo or a compound.", "In all 26 whole reactions that were checked against tabulated enthalpies (of metal halides, carbonyls and RuO₄), all four methods put the way from the gaseous precursor to the film too far uphill, by a mean 1.6 to 1.9 eV a molecule (47% to 57% of the mean size). Their spread doesn't show this error, and how it's shared among the steps is unknown.", "A random 75 early fragments were searched again, about three times as hard and from another seed. In rev-vdW-DF2 that found a state over 0.1 eV lower (3% of a mean formation energy) in 6 of them, by at most 0.8 eV. The larger ones among them had had about 50 to 65 starts on PET-MAD, where later ones have 112."], "first_starts_that_became_something_else_on_PET-MAD": {"W(CH2)(CH3)4* + CH3*": 41, "W(CH2)(CH3)3* + 2 CH3*": 15, "W(C2H5)(CH3)4*": 6, "W(CH3)3* + 2 CH3* + CH2*": 5, "others": 11}, "formation_energy_eV": {"reaction": "W(solid) + 6 CH4(g) → W(CH2)(CH3)5* + 3.5 H2(g)", "rev-vdW-DF2": 6.12, "r²SCAN+rVV10": 6.31, "optB88-vdW": 5.77, "RPBE": 7.8, "range": "2.03 eV, 31% of their mean size (0.54 eV without RPBE)", "signs": "agree"}, "in_rev-vdW-DF2": {"bonded": "C to 1 Si", "bonds_to_the_slab_Å": {"C2–Si(s)": [1.89]}, "own_bonds_Å": {"W1–C2": 2.12, "W1–C5": 2.19, "W1–C9": 2.19, "W1–C13": 2.18, "W1–C17": 2.13, "W1–C21": 2.14}, "bader_charge_e": -0.7, "bader_charges_e": {"W1": 1.99, "C2": -1.05, "C5": -0.28, "C9": -0.27, "C13": -0.27, "C17": -0.39, "C21": -0.36}, "work_function_eV": {"clean": 4.63, "with_it": 4.45}, "largest_move_of_a_slab_atom_Å": 0.39, "structure_Å": "W1 0.00 0.00 3.43; C2 1.33 -0.86 2.02; H3 2.38 -0.70 2.32; H4 1.09 -1.93 2.23; C5 1.04 1.76 2.65; H6 0.78 2.73 3.09; H7 2.12 1.59 2.75; H8 0.79 1.79 1.57; C9 -1.55 1.55 3.34; H10 -1.26 2.56 3.63; H11 -1.87 1.57 2.28; H12 -2.42 1.23 3.93; C13 0.36 1.23 5.20; H14 0.28 2.31 5.08; H15 -0.37 0.90 5.97; H16 1.37 0.99 5.58; C17 -1.76 -1.07 2.89; H18 -2.42 -0.66 2.12; H19 -1.38 -2.05 2.55; H20 -2.35 -1.24 3.81; C21 0.52 -1.42 4.94; H22 -0.06 -1.35 5.87; H23 1.59 -1.36 5.20; H24 0.34 -2.41 4.48; Si(s) 1.21 -0.65 0.14"}, "doubts": ["Some of these results are doubtful; see the notes after them."], "notes_on_the_results": {"doubts": ["In DFT 2 of its 3 starts didn't stay whole, and the lowest of those became W(CH3)4* + CH3* + CH2*, so this minimum may be a high and short-lived one, whose energy is no guide to how strongly the face binds it."]}, "run_times": ["a search for a fragment's poses with the learned potential PET-MAD (108 atoms): 1,855 s on 16 vCPUs (AMD EPYC).", "relaxations with a learned potential, and not DFT (108 atoms): 31 s on one shared H100.", "rev-vdW-DF2 relaxation of a slab, 4 runs (84 to 108 atoms): 26 to 637 s each on 16 vCPUs (AMD EPYC).", "rev-vdW-DF2 single point on a slab, with a search for lower electronic states, 3 runs (84 to 108 atoms): 15 to 374 s each on 16 vCPUs (AMD EPYC).", "r²SCAN+rVV10 single point on a slab, with a search for lower electronic states, 2 runs (84 to 108 atoms): 90 to 169 s each on 16 vCPUs (AMD EPYC).", "optB88-vdW single point on a slab, with a search for lower electronic states, 2 runs (84 to 108 atoms): 30 to 62 s each on 16 vCPUs (AMD EPYC).", "RPBE single point on a slab, with a search for lower electronic states, 2 runs (84 to 108 atoms): 39 to 60 s each on 16 vCPUs (AMD EPYC, Intel Xeon).", "rev-vdW-DF2 force constants of an adsorbate by finite differences in the DFT code, 4 runs (108 atoms): 635 to 915 s each on 16 vCPUs (AMD EPYC)."]}